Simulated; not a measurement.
{"fragment": "SiH2F", "formula": "SiH2F", "face": "Rh(211)", "about": "Part of a network of reactions for the thermal atomic layer deposition of Rh on itself. The slab was cut from the crystal at rev-vdW-DF2's lattice (a = 3.811 Å), and is 8.4 Å thick, with its lowest 50% of atoms held. It has (111) terraces three atoms wide, between (100) steps. In rev-vdW-DF2's tests of this slab with Cl, CO and an adatom, a finer k-mesh than the energies' moved an energy of adsorption by up to 0.02 eV (1.3%), a wider cell (where the site was the same) by 0.006 eV (0.4%), and more held layers by 0.03 eV (1.7%), where the percentages are of those energies' mean size. The clean slab has no moment in rev-vdW-DF2, but r²SCAN+rVV10 has a magnetic state that is 2 meV an atom lower, which isn't used.", "method": "Plane-wave PAW DFT. rev-vdW-DF2 made the structures and vibrations, from starts that learned potentials proposed, and r²SCAN+rVV10, optB88-vdW and RPBE are single points on those structures. optB88-vdW is close kin to rev-vdW-DF2, so their agreement shows little, and RPBE has no dispersion, so it binds large fragments too weakly. A star marks what is adsorbed. Each fragment is alone in its cell on a clean face, where a film that grows is crowded and rough. Energies are electronic, with no zero-point energy unless they say so. The slab is Rh72, with its lowest 36 atoms held, in a cell of 1.07 nm² by 25 Å, with a dipole correction. Its k-mesh is 2×2 shifted for structures and 3×3 for energies, which are extrapolated from a Gaussian smearing of 0.2 eV. Each energy had a search for lower electronic states. rev-vdW-DF2's also tested for a magnet, and the other methods have spin only where it found one. Free molecules and solids were relaxed in rev-vdW-DF2 too, in cells and meshes of their own, and each method has one cutoff for them and the slab. Atoms count as bonded within 1.22 times the sum of their covalent radii plus 0.1 Å, and hollows of different stacking aren't told apart. Wavenumbers are with the slab held still, so by the reduced mass the stretch of a bond to one of its atoms is too low, by up to about half where that atom is much the lighter.", "search": "The learned potential PET-MAD relaxed 40 starts, which were made by docking it at random sites. It then tried 16 changes to the lowest. Another learned potential relaxed 96 more starts. DFT relaxed 3 of the proposed structures.", "known_errors": ["Against 9 binding energies of H, O and small molecules on Ru, Rh and Ir, derived from measurements, the mean absolute error was 0.33 eV (29% of the mean size) in rev-vdW-DF2, 0.49 (43%) in r²SCAN+rVV10, 0.33 (29%) in optB88-vdW and 0.29 (25%) in RPBE. In rev-vdW-DF2, all of them were too strong. RPBE's error is mostly that of NH₃ and two alkanes, which it binds too weakly or not at all. In rev-vdW-DF2, 7 differences between them of over 0.2 eV (0.61 on average) were 25% off, and 100% had the right sign. So rev-vdW-DF2 missed our pass mark (0.2 eV and 25%, with differences under 50% off and 85% right in sign). Trends between faces are barely tested. No measured case had a halogen, a precursor or a large ligand, or was on Mo or a compound.", "A random 75 early fragments were searched again, about three times as hard and from another seed. In rev-vdW-DF2 that found a state over 0.1 eV lower (3% of a mean formation energy) in 6 of them, by at most 0.8 eV. The larger ones among them had had about 50 to 65 starts on PET-MAD, where later ones have 112."], "first_starts_that_became_something_else_on_PET-MAD": {"SiF* + 2 H*": 33, "SiHF* + H*": 3}, "formation_energy_eV": {"reaction": "HF(g) + SiH4(g) → SiH2F* + 1.5 H2(g)", "rev-vdW-DF2": -3.04, "r²SCAN+rVV10": -3.4, "optB88-vdW": -3.0, "RPBE": -2.36, "range": "1.04 eV, 35% of their mean size (0.40 eV without RPBE)", "signs": "agree"}, "in_rev-vdW-DF2": {"bonded": "Si to 3 Rh; H to 1 Rh", "bonds_to_the_slab_Å": {"Si2–Rh(s)": [2.32, 2.33, 2.91], "H4–Rh(s)": [1.63]}, "own_bonds_Å": {"F1–Si2": 1.63, "Si2–H3": 1.49}, "bader_charge_e": 0.45, "bader_charges_e": {"F1": -0.86, "Si2": 2.13, "H3": -0.62, "H4": -0.2}, "work_function_eV": {"clean": 5.15, "with_it": 5.35}, "d_band_centre_of_the_bonded_atoms_when_clean_eV": -1.69, "largest_move_of_a_slab_atom_Å": 0.1, "wavenumbers_cm-1": "51 101 146 209 307 342 413 606 775 798 1794 2125", "structure_Å": "F1 0.00 0.00 2.54; Si2 0.64 -1.11 1.53; H3 0.70 -2.33 2.40; H4 2.50 -0.56 1.71; Rh(s) -0.17 -1.26 -0.65; Rh(s) 0.16 1.33 0.02; Rh(s) 2.32 -0.44 0.09"}, "doubts": ["Some of these results are doubtful; see the notes after them."], "notes_on_the_results": {"doubts": ["In DFT 2 of its 3 starts didn't stay whole, and the lowest of those became SiF* + 2 H*, so this minimum may be a high and short-lived one, whose energy is no guide to how strongly the face binds it."]}, "run_times": ["a search for a fragment's poses with the learned potential PET-MAD (76 atoms): 229 s on 16 vCPUs (AMD EPYC).", "relaxations with a learned potential, and not DFT (76 atoms): 26 s on one shared H100.", "rev-vdW-DF2 relaxation of a slab, 4 runs (72 to 76 atoms): 34 to 250 s each on 16 vCPUs (AMD EPYC, Intel Xeon).", "rev-vdW-DF2 single point on a slab, with a search for lower electronic states, 3 runs (72 to 76 atoms): 25 to 1,321 s each on 16 vCPUs (AMD EPYC, Intel Xeon).", "r²SCAN+rVV10 single point on a slab, with a search for lower electronic states, 2 runs (72 to 76 atoms): 122 to 200 s each on 16 vCPUs (AMD EPYC).", "optB88-vdW single point on a slab, with a search for lower electronic states, 2 runs (72 to 76 atoms): 38 to 146 s each on 16 vCPUs (AMD EPYC, Intel Xeon).", "RPBE single point on a slab, with a search for lower electronic states, 2 runs (72 to 76 atoms): 29 to 48 s each on 16 vCPUs (AMD EPYC).", "rev-vdW-DF2 force constants of an adsorbate by finite differences in the DFT code (76 atoms): 916 s on 16 vCPUs (Intel Xeon)."]}